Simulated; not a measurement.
{"formula": "InAsF6", "space_group": "R-3", "property": "point defect", "of": {"defect": "O on F's site"}, "method": {"name": "r²SCAN supercell at one k-point, searched from several starting structures in PBEsol, corrected for its size, and set against HSE06's band edges", "program": "VASP 6.6.1, with our DFT code for the band edges and the permittivity, and pydefect 0.10.1 for the correction", "known_error": "Twenty-four acceptors' levels were 0.26 eV from measured ones on average, and mostly too deep; formation energies were 0.5 eV off for Schottky and Frenkel pairs, nearly all in halides, and a like calculation of neutral oxygen vacancies was 0.8 eV off."}, "notes": ["Charges from +1 to −1 were calculated, in a supercell of 64 atoms whose images lie 10.0 Å apart. There, at one mean-value k-point, away from Γ, VASP relaxed eight defect structures with PBEsol, and then, with r²SCAN, the best at each charge that the defect held. A relaxation stops, often at its first step in the second functional, once it is predicted to gain under 4 meV more in the first or 8 meV in the second, and that gain is counted. One that runs out of steps may have up to 50 meV left. The size correction (after Kumagai and Oba) uses a static permittivity of 14 to 29 by axis.", "Only the nearest neighbours are listed, so longer bonds may be left out.", "The remaining notes are on the crystal's structure and ground state.", "The gap of a halide in r²SCAN is typically 25 to 35% too narrow, by our tests."], "caution": "Some of these results are doubtful; see the notes after them.", "structure": {"cell": {"a": 7.447, "c": 7.561}, "sites": [["In", "3a", 0, 0, 0], ["As", "3b", 0, 0, 0.5], ["F", "18f", 0.0593, 0.2128, 0.6344]], "relaxed_in": "r²SCAN", "starting_structure": "a calculated one from the Materials Project"}, "values": {"stable_charges": null, "transition_levels": null, "formation_energy_with_fermi_level_at_valence_band_top_eV": null, "formation_energy_with_fermi_level_in_mid_gap_eV": null}, "ground_state": {"method": "r²SCAN", "program": "our DFT code", "energy_above_hull_meV_per_atom": 279, "magnetic_order": "none"}, "notes_on_the_results": {"notes": ["The band edges are HSE06's, by our DFT code, 4.8 eV apart. Aligned by the mean electrostatic potential, HSE06's valence-band top lies 0.35 eV below r²SCAN's, and its conduction-band bottom 0.50 eV above r²SCAN's, whose gap is 3.94 eV with the supercell's settings. Unless it is said below, a deep level stays put while those edges move, so its depth changes by that edge's shift.", "The defect's levels aren't settled, since at a charge of +1 the whole cell rearranged. Started from the same rearrangement, the perfect supercell gains nothing that matters in PBEsol, so the rearrangement is the defect's own, and reaches too far for this cell.", "The study goes on without counting those runs of the defect, so none of the numbers below is settled. That leaves no calculated state at a charge of +1, though one there may be stable. It may lie far lower, so any formation energy below may be far too high, and any charge beyond those that were calculated is a guess. As the Fermi level rises through the gap, the defect's charge goes from 0 to −1. (0/−1) lies 1.77 eV above the valence-band top and 3.01 eV below the conduction-band bottom. A missing state could only deepen the acceptor level.", "At a charge of −1, it has 1 As at 1.71 Å, where F had 1 As at 1.74 Å, and lies 0.3 Å off the site, and one In atom has moved 0.7 Å towards the defect's site. At a charge of 0, with one unpaired electron and 63% of the atoms' spin on one In, it has 1 As at 1.75 Å and 1 In at 2.07 Å, where F had 1 As at 1.74 Å, and lies 0.6 Å off the site, and one In atom has moved 1.2 Å towards the defect's site.", "Formation energy, not settled: 0.00 eV with the Fermi level in mid-gap (0.62 eV at the valence-band top and −2.39 eV at the conduction-band bottom), under the conditions of growth that favour the defect most, with chemical potentials, counted from the elements at 0 K, of −1.10 eV for O and −2.51 eV for F, in equilibrium with O₂ gas at 1000 K and 1 bar, solid AsF₃ from the Materials Project and solid AsOF from Alexandria. Where the energy is below zero, the defect would form until it had moved the Fermi level. These energies put the crystal 279 meV per atom above its competing phases of other formulas, so it is taken as level with them, which narrows the chemical potentials' range or fixes them.", "At a charge of 0 the defect can capture an electron from the conduction-band bottom, which frees 3.01 eV. Its luminescence isn't settled, since its levels aren't, so these numbers are only for information. The atoms then move, by 9.5 amu^½ Å in mass-weighted distance, and give 1.64 eV to phonons, so the emission peaks at 1.37 eV. Of that relaxation, 0.58 eV is the correction for the cell's size, mostly for the ions' polarisation beyond it. The motion and its forces are only those within the cell. By the forces that set off that motion, the phonons' mean energy is 38 meV, and so the Huang–Rhys factor is 43. That makes the band 0.59 eV wide at half its height in the cold, and 0.74 eV at 300 K. The two states' parabolas cross 0.28 eV up, which is the classical barrier to capture without light. Any error in HSE06's gap passes into these energies.", "At a charge of +1 at least one starting structure didn't settle, or rearranged the whole cell, and is left out.", "These further numbers aren't settled. A state at a charge of +1 isn't counted, since the whole cell rearranged. If it is counted, then by r²SCAN's own states, at +1, 0 and −1, (+1/−1) lies 1.83 eV above the valence-band top."]}, "run_times": {"this_property": ["Our DFT code, r²SCAN single point, 2 runs (8 atoms): 5 s (81 k-points) and 8 s (320 k-points) on 4 vCPUs (AMD EPYC).", "Our DFT code, HSE06 single point with band energies (8 atoms, 54 k-points, bands at 2 k-points): 19 s on 16 vCPUs (AMD EPYC).", "Our DFT code, r²SCAN single point with band energies (8 atoms, 160 k-points, bands at 4 k-points): 5 s on 4 vCPUs (AMD EPYC).", "Our DFT code, r²SCAN DFPT Γ-point phonons, permittivity and Born charges with their ground state (8 atoms, 81 k-points, further k-points of its own for the field's response): 23 s on 16 vCPUs (AMD EPYC).", "pydefect, finite-size charge corrections, 10 runs: 2 to 3 s each on 4 vCPUs (AMD EPYC), summing to 26 s.", "Its runs, timed or not, include those on the perfect crystal, and any on an element, but not those behind its hull of competing phases."]}}